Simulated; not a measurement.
{"series": "Capture at the levels of N_i in cubic BN", "what_changes": "the charge", "about": "These values are gathered from the members' own records, and the series may have further members that aren't given here. A pair of members is compared in the methods that have both. The methods disagree on it if two put it in opposite orders, each by more than any stated margin, and it's otherwise too close to tell if one is within that margin. Signs are counted likewise. A percentage is null where the mean size is within the margin. Agreement between methods doesn't show that they're right.", "quantities": [{"quantity": "the level above the valence band, in eV", "methods_and_checks": ["DFT, in supercells of 120 to 224 sites, with the screened hybrid HSE06, r²SCAN with 1/ε∞ of exact exchange (DD-r²SCAN), the middle-range hybrid HISS and plain r²SCAN. Each has its own band edges and its own curves, along the line between the two charges' minima. A small v is a vacancy. HSE06's levels passed their lab check, missing 55 measured ones, mostly in Si, Ge and GaN, by 0.13 eV on average (10% of the gap), while HISS's and r²SCAN's failed it. HSE06's differences within a host missed by 0.14 eV, nearly their own mean size, its only three in oxides were about 0.4 eV too shallow, and no gate oxide or silicon nitride was checked."], "members": [{"member": "(+1/0)", "DD-r²SCAN": 2.3, "HISS": 2.19, "r²SCAN": 1.32}, {"member": "(0/-1)", "note": "Its own record has further notes.", "HSE06": 3.33, "DD-r²SCAN": 3.71, "HISS": 3.71, "r²SCAN": 2.79}]}, {"quantity": "the mean of the two charges' relaxation energies, in eV", "methods_and_checks": ["DFT, in supercells of 120 to 224 sites, with the screened hybrid HSE06, r²SCAN with 1/ε∞ of exact exchange (DD-r²SCAN), the middle-range hybrid HISS and plain r²SCAN. Each has its own band edges and its own curves, along the line between the two charges' minima. A small v is a vacancy. These missed their lab check: 20 in HSE06, mostly in GaN, were too large by 0.17 eV on average (53% of their mean), as an offset and not a factor, though changes within a host were good to 28%."], "members": [{"member": "(+1/0)", "HSE06": 0.68, "DD-r²SCAN": 0.67, "HISS": 0.69, "r²SCAN": 0.64}, {"member": "(0/-1)", "note": "Its own record has further notes.", "HSE06": 0.7, "DD-r²SCAN": 0.69, "HISS": 0.72, "r²SCAN": 0.67}], "agreement": {"margin": 0.03, "all methods": {"on_each_member's_sign": {"agree": 2, "disagree": 0}, "on_each_pair's_order": {"agree": 0, "disagree": 0}}, "DD-r²SCAN against HSE06": {"on_each_member's_sign": {"agree": 2, "disagree": 0}, "on_each_pair's_order": {"agree": 0, "disagree": 0}, "mean_difference": -0.01, "mean_absolute_difference_as_percent_of_the_mean_size": 1.4, "mean_absolute_difference_in_changes_between_members_as_percent_of_their_mean_size": null}, "HISS against HSE06": {"on_each_member's_sign": {"agree": 2, "disagree": 0}, "on_each_pair's_order": {"agree": 0, "disagree": 0}, "mean_difference": 0.015, "mean_absolute_difference_as_percent_of_the_mean_size": 2.2, "mean_absolute_difference_in_changes_between_members_as_percent_of_their_mean_size": null}, "r²SCAN against HSE06": {"on_each_member's_sign": {"agree": 2, "disagree": 0}, "on_each_pair's_order": {"agree": 0, "disagree": 0}, "mean_difference": -0.035, "mean_absolute_difference_as_percent_of_the_mean_size": 5.1, "mean_absolute_difference_in_changes_between_members_as_percent_of_their_mean_size": null}}}, {"quantity": "the classical barrier to capturing a hole, in eV, where the level is in the gap and the curves give one under 2.5", "methods_and_checks": ["DFT, in supercells of 120 to 224 sites, with the screened hybrid HSE06, r²SCAN with 1/ε∞ of exact exchange (DD-r²SCAN), the middle-range hybrid HISS and plain r²SCAN. Each has its own band edges and its own curves, along the line between the two charges' minima. A small v is a vacancy. These missed their lab check: half of 16 in HSE06 were 0.12 to 2.3 eV where the measured activation energy is under 0.09, so a high one doesn't show that the real capture is slow."], "members": [{"member": "(+1/0)"}, {"member": "(0/-1)", "note": "Its own record has further notes. HSE06's is over 2.5. r²SCAN's rests on an extended curve."}]}]}